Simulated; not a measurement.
{"subject": "A step of wet etching: the Si–N bond of Si(NH₂)₃–NH₂, attacked in water by water, helped by H₂SO₄, with 3 further water molecules", "context": "The cluster is a free molecule that stands for one site of silicon nitride, with no lattice to hold it. The etchant is met in hot sulfuric acid. Clusters and etchants are crossed systematically, so this needn't be a workable etch, and one step's rate isn't a film's etch rate.", "cluster_smiles": "N[Si:1](N)(N)[NH2:2]", "etchant_smiles": "[OH2:3].OS(O)(=O)=O", "numbered_atoms": "1 is the centre, 2 leaves it, and 3 or an atom like it attacks. Protons on N, O, S and halogens are free to move, so the names are of the starting forms.", "total_charge": 0, "method": {"search": "A learned potential (OrbMol-v2), with a correction for the solvent that we fitted to DFT, searched at random for the complexes, intermediates and saddles, with protons passing directly or by way of the other molecules. It kept only paths on which the named etchant breaks the named bond, though a water may bind the centre too, and which leave the cluster's other bonds whole. So an attack by another of the molecules, on another bond or on a capping group may be faster. Most of that search ran on a quicker network that we taught to copy the potential, which then refined the lowest. All structures are closed shells, so no path by way of radicals, or of the solid's own electrons and holes, was searched.", "structures_and_vibrations": "B3LYP-D4 in PySCF, in a C-PCM continuum of water with SMD's radii (but at least 2 Å for metals), then converged the lowest candidates, followed each saddle downhill to both its ends by relaxations in short steps, and gave the vibrations, by differences of its forces. Its basis is def2-SVP on H to F, and def2-TZVP on heavier atoms without the main groups' f functions, with diffuse functions on N, chalcogens and halogens. Every structure, vibration and energy here is from DFT or beyond. ", "energies": "Final energies are single points by PySCF, in the def2-TZVPD basis with density fitting, in SMD's continuum of water at 25 °C, with SMD18's radii for Br and I and at least 2 Å for each metal. Elements past Kr have def2's scalar-relativistic core potentials, and there is no other relativity, no spin–orbit coupling and no counterpoise correction. The second continuum is C-PCM, with 1.2 times the van der Waals radii (1.32 Å for H, and at least 2.4 Å for metals) and no surface tensions. The values in a vacuum are on the same structures. There most ions with two or more negative charges don't bind their last electrons, which only the basis holds in. CCSD(T) is a composite estimate of its basis limit in a vacuum, with ωB97M-V's solvation energy added: Hartree–Fock in quadruple zeta, MP2's correlation extrapolated from triple and quadruple zeta (both by PySCF), and Psi4's DLPNO-CCSD(T) less its local MP2 in triple zeta, with its normal cut-offs, but for a tight one on pairs and looser ones on triples. The bases are jun-cc-pV(n+d)Z for H, B to F and Al to Cl, cc-pwCVnZ for the d block, and aug-cc-pwCVnZ less its highest diffuse shell for the heavier p block, with core potentials from Cu on. The d block's outer cores and the heavier p block's d shells are correlated, and other cores are frozen. On 14 small reactions of ours, the local approximation was 0.014 eV (0.6% of their mean size) from canonical CCSD(T) on average, and at most 0.04 eV (3%), and bound every complex a little too weakly.", "charges_and_bond_orders": "Charges, Wiberg's bond orders (both in intrinsic atomic orbitals) and frontier levels are ωB97M-V's in SMD. Atoms are numbered by their lines in that point's own structure, and angles are in degrees.", "free_energies": "A free energy adds to each method's energy the zero-point and thermal terms of a rigid rotor and harmonic oscillator, with Grimme's free-rotor entropy for soft modes, at 1 mol/L. Each state is the lowest arrangement that was found for it, with no symmetry number or entropy of conformers, so values are for one bond. Changes of conformer and of hydrogen bonds, the moves of protons away from an intermediate's centre or within the reactants' and products' complexes, and a metal's uptake of water are all taken to be fast.", "barriers_and_rates": "The barrier is the largest rise in free energy along the path, from the separate reactants, their complex, or any intermediate that is reached before that rise's top. B3LYP-D4, with estimated thermal terms, judges which minima off the path are so reached. But where such a minimum seemed deep enough to raise the barrier, and its way in lay within about 30 kJ/mol of that top, ωB97M-V at 25 °C settles it for all methods. Every method's barrier is along the path that is lowest by ωB97M-V, which needn't be its own lowest. Rates are Eyring's, with no tunnelling or recrossing. The continuum is that of pure water at 25 °C at every temperature, which is a rough stand-in for a hot or concentrated bath, and its own entropy is counted in the energy. Bringing molecules together costs a gas's entropy here, so a barrier from the separate reactants probably grows too fast with temperature, by roughly 15 kJ/mol in 100 K, and these rates give no reliable activation energy."}, "known_errors": "These calculations missed their check against measurements, in every method. On 31 measured rates of molecules in water, ωB97M-V's barriers are 13 kJ/mol (17%) off on average, which is over a hundredfold in rate. It orders 49 of 53 clearly different pairs of molecules' rates rightly, but its differences are about as far off as the measured ones are large. Against 19 etch rates of Si, Ge and their compounds, each taken as one site's barrier, it's 27 kJ/mol (30%) off, and orders only 16 of 21 clear pairs rightly, so it doesn't predict selectivities. Its 22 activation energies are 30 kJ/mol (51%) too low on average. No molecule tested an oxidation, fluoride's attack on Si, or any bond of Si or Ge but Si–O, and nothing tested HfO₂, ZrO₂, a low-k film or any III–V compound but AlN. For Si–N bonds, ωB97M-V's barriers are 38 kJ/mol (40%) too low on average against six etch rates of silicon nitride, and they wrongly make it faster than silica in dilute HF. Water's own path also runs in such a bath, so a barrier above water's doesn't mean that this etchant slows the step. In our own tests, three new searches in place of the one, with an earlier and less thorough way of following them up, moved 102 barriers by 4 kJ/mol (6%) on average, 13 of them by over 10, and by at most 26. Converging and vibrating the structures again in a triple-zeta basis on every atom moved 21 smaller cases' barriers by 1.2 kJ/mol (1.4%) on average, and by at most 4. The forces leave out the grid's response. Adding it, on a finer grid, moved 34 structures' free energies by 0.3 kJ/mol on average (0.4% of a typical barrier), and by at most 3.", "separate_reactants": {"about": "The zero of every level is the cluster alone at 1 mol/L, and the etchant together with its waters at 1 mol/L, each in the continuum. That leaves out the coming together of HSO₄⁻ and H₃O⁺ from a dilute bath, whose free energy is +13 kJ/mol by ωB97M-V at 1 mol/L, from three waters round each.", "cluster": {"centre": "Si2", "centre's_charge": 1.73, "centre's_neighbours": [{"atoms": "Si2–N5", "group": "NH₂, which leaves", "length_ang": 1.724, "bond_order": 0.8, "charge": -1.06, "hydrogen_bonds_accepted": 0}, {"atoms": "Si2–N1", "group": "NH₂", "length_ang": 1.724, "bond_order": 0.8, "charge": -1.06, "hydrogen_bonds_accepted": 0, "angle_from_the_leaving_atom": 103}, {"atoms": "Si2–N3", "group": "NH₂", "length_ang": 1.724, "bond_order": 0.8, "charge": -1.06, "hydrogen_bonds_accepted": 0, "angle_from_the_leaving_atom": 103}, {"atoms": "Si2–N4", "group": "NH₂", "length_ang": 1.724, "bond_order": 0.8, "charge": -1.06, "hydrogen_bonds_accepted": 0, "angle_from_the_leaving_atom": 123}], "highest_filled_eV": -9.204, "lowest_empty_eV": 0.841}, "etchant_with_its_waters": {"molecules": "HSO₄⁻ + H₃O⁺ + 3 H₂O", "highest_filled_eV": -10.392}}, "mechanism": "associative: the centre takes a new group, and the bond breaks afterwards", "lowest_path_found": [{"point": "the reactants' complex", "molecules": "SiH₁₀N₄²⁺ + SO₄²⁻ + 4 H₂O", "free_energy_at_25_C_kJ_per_mol": {"ωB97M-V": -42.2, "PBE0-D3(BJ)": -52.3, "r²SCAN-D4": -46.8, "LC-ωPBE-D3(BJ)": -50.7, "ωB97M-V in C-PCM": -39.8}, "energy_without_thermal_terms_by_ωB97M-V_kJ_per_mol": -105.4, "centre": "Si2", "centre's_charge": 1.81, "centre's_neighbours": [{"atoms": "Si2–N5", "group": "NH₃, which leaves", "length_ang": 1.812, "bond_order": 0.59, "charge": -0.82, "hydrogen_bonds_accepted": 0}, {"atoms": "Si2–N1", "group": "NH₂", "length_ang": 1.666, "bond_order": 0.95, "charge": -1.04, "hydrogen_bonds_accepted": 0, "angle_from_the_leaving_atom": 117}, {"atoms": "Si2–N3", "group": "NH₃", "length_ang": 1.817, "bond_order": 0.58, "charge": -0.82, "hydrogen_bonds_accepted": 0, "angle_from_the_leaving_atom": 99}, {"atoms": "Si2–N4", "group": "NH₂", "length_ang": 1.671, "bond_order": 0.94, "charge": -1.03, "hydrogen_bonds_accepted": 0, "angle_from_the_leaving_atom": 105}]}, {"point": "saddle 1", "what": "Between the two ends of its descents, Si2–O14 forms.", "unstable_mode_per_cm": "59i", "that_mode_mostly_changes": ["Si2–O14"], "free_energy_at_25_C_kJ_per_mol": {"ωB97M-V": -36.2, "PBE0-D3(BJ)": -37.3, "r²SCAN-D4": -35.4, "LC-ωPBE-D3(BJ)": -41.3, "ωB97M-V in C-PCM": -34.4}, "energy_without_thermal_terms_by_ωB97M-V_kJ_per_mol": -97.2, "centre": "Si2", "centre's_charge": 1.78, "centre's_neighbours": [{"atoms": "Si2–N5", "group": "NH₃, which leaves", "length_ang": 1.828, "bond_order": 0.59, "charge": -0.79, "hydrogen_bonds_accepted": 0}, {"atoms": "Si2–N1", "group": "NH₂", "length_ang": 1.677, "bond_order": 0.92, "charge": -1.04, "hydrogen_bonds_accepted": 0, "angle_from_the_leaving_atom": 102}, {"atoms": "Si2–N3", "group": "NH₃", "length_ang": 1.818, "bond_order": 0.58, "charge": -0.81, "hydrogen_bonds_accepted": 0, "angle_from_the_leaving_atom": 97}, {"atoms": "Si2–N4", "group": "NH₂", "length_ang": 1.678, "bond_order": 0.92, "charge": -1.03, "hydrogen_bonds_accepted": 0, "angle_from_the_leaving_atom": 107}, {"atoms": "Si2–O14", "group": "OH₂", "length_ang": 2.867, "bond_order": 0.07, "charge": -0.81, "hydrogen_bonds_accepted": 0, "angle_from_the_leaving_atom": 166}]}, {"point": "intermediate 1", "what": "an adduct", "molecules": "SiH₁₂N₄O²⁺ + SO₄²⁻ + 3 H₂O", "free_energy_at_25_C_kJ_per_mol": {"ωB97M-V": -71.2, "PBE0-D3(BJ)": -74.7, "r²SCAN-D4": -79.0, "LC-ωPBE-D3(BJ)": -79.2, "ωB97M-V in C-PCM": -64.8}, "energy_without_thermal_terms_by_ωB97M-V_kJ_per_mol": -149.6, "centre": "Si2", "centre's_charge": 1.74, "centre's_neighbours": [{"atoms": "Si2–N5", "group": "NH₃, which leaves", "length_ang": 1.976, "bond_order": 0.45, "charge": -0.77, "hydrogen_bonds_accepted": 0}, {"atoms": "Si2–N1", "group": "NH₃", "length_ang": 1.868, "bond_order": 0.52, "charge": -0.8, "hydrogen_bonds_accepted": 0, "angle_from_the_leaving_atom": 88}, {"atoms": "Si2–N3", "group": "NH₂", "length_ang": 1.702, "bond_order": 0.86, "charge": -1.04, "hydrogen_bonds_accepted": 0, "angle_from_the_leaving_atom": 90}, {"atoms": "Si2–N4", "group": "NH₂", "length_ang": 1.7, "bond_order": 0.86, "charge": -1.03, "hydrogen_bonds_accepted": 0, "angle_from_the_leaving_atom": 90}, {"atoms": "Si2–O6", "group": "OH₂", "length_ang": 1.828, "bond_order": 0.47, "charge": -0.73, "hydrogen_bonds_accepted": 0, "angle_from_the_leaving_atom": 178}]}, {"point": "saddle 2", "what": "Between the two ends of its descents, H24 moves from O6 to O13.", "unstable_mode_per_cm": "511i", "that_mode_mostly_changes": ["O6–H24", "O13–H24"], "free_energy_at_25_C_kJ_per_mol": {"ωB97M-V": -71.6, "PBE0-D3(BJ)": -77.7, "r²SCAN-D4": -83.8, "LC-ωPBE-D3(BJ)": -81.0, "ωB97M-V in C-PCM": -66.2}, "energy_without_thermal_terms_by_ωB97M-V_kJ_per_mol": -143.0, "note": "By ωB97M-V, with the thermal terms, it lies under a neighbouring minimum, and so is no barrier from that side.", "centre": "Si2", "centre's_charge": 1.74, "centre's_neighbours": [{"atoms": "Si2–N5", "group": "NH₃, which leaves", "length_ang": 2.011, "bond_order": 0.42, "charge": -0.77, "hydrogen_bonds_accepted": 0}, {"atoms": "Si2–N1", "group": "NH₃", "length_ang": 1.882, "bond_order": 0.51, "charge": -0.79, "hydrogen_bonds_accepted": 0, "angle_from_the_leaving_atom": 87}, {"atoms": "Si2–N3", "group": "NH₂", "length_ang": 1.707, "bond_order": 0.85, "charge": -1.04, "hydrogen_bonds_accepted": 0, "angle_from_the_leaving_atom": 88}, {"atoms": "Si2–N4", "group": "NH₂", "length_ang": 1.706, "bond_order": 0.85, "charge": -1.03, "hydrogen_bonds_accepted": 0, "angle_from_the_leaving_atom": 89}, {"atoms": "Si2–O6", "group": "OH", "length_ang": 1.77, "bond_order": 0.54, "charge": -0.81, "hydrogen_bonds_accepted": 1, "angle_from_the_leaving_atom": 177}], "other_changing_bonds": [{"atoms": "O6–H24", "length_ang": 1.249, "bond_order": 0.38}, {"atoms": "O13–H24", "length_ang": 1.173, "bond_order": 0.46}]}, {"point": "intermediate 2", "what": "an adduct", "molecules": "SiH₁₁N₄O⁺ + HSO₄⁻ + 3 H₂O", "free_energy_at_25_C_kJ_per_mol": {"ωB97M-V": -100.1, "PBE0-D3(BJ)": -104.0, "r²SCAN-D4": -106.8, "LC-ωPBE-D3(BJ)": -107.9, "ωB97M-V in C-PCM": -100.4}, "energy_without_thermal_terms_by_ωB97M-V_kJ_per_mol": -175.7, "centre": "Si2", "centre's_charge": 1.74, "centre's_neighbours": [{"atoms": "Si2–N5", "group": "NH₃, which leaves", "length_ang": 1.957, "bond_order": 0.45, "charge": -0.77, "hydrogen_bonds_accepted": 0}, {"atoms": "Si2–N1", "group": "NH₃", "length_ang": 1.973, "bond_order": 0.45, "charge": -0.77, "hydrogen_bonds_accepted": 0, "angle_from_the_leaving_atom": 179}, {"atoms": "Si2–N3", "group": "NH₂", "length_ang": 1.743, "bond_order": 0.77, "charge": -1.01, "hydrogen_bonds_accepted": 1, "angle_from_the_leaving_atom": 90}, {"atoms": "Si2–N4", "group": "NH₂", "length_ang": 1.748, "bond_order": 0.74, "charge": -1.01, "hydrogen_bonds_accepted": 1, "angle_from_the_leaving_atom": 90}, {"atoms": "Si2–O6", "group": "OH", "length_ang": 1.659, "bond_order": 0.74, "charge": -0.93, "hydrogen_bonds_accepted": 0, "angle_from_the_leaving_atom": 88}]}, {"point": "saddle 3", "what": "Between the two ends of its descents, H19 moves from O14 to N4 and H31 moves from O10 to O14.", "unstable_mode_per_cm": "405i", "that_mode_mostly_changes": ["O10–H31", "O14–H31"], "free_energy_at_25_C_kJ_per_mol": {"ωB97M-V": -90.1, "PBE0-D3(BJ)": -100.4, "r²SCAN-D4": -105.2, "LC-ωPBE-D3(BJ)": -102.9, "ωB97M-V in C-PCM": -82.4}, "energy_without_thermal_terms_by_ωB97M-V_kJ_per_mol": -159.9, "centre": "Si2", "centre's_charge": 1.75, "centre's_neighbours": [{"atoms": "Si2–N5", "group": "NH₃, which leaves", "length_ang": 1.957, "bond_order": 0.45, "charge": -0.77, "hydrogen_bonds_accepted": 0}, {"atoms": "Si2–N1", "group": "NH₃", "length_ang": 1.966, "bond_order": 0.46, "charge": -0.78, "hydrogen_bonds_accepted": 0, "angle_from_the_leaving_atom": 179}, {"atoms": "Si2–N3", "group": "NH₂", "length_ang": 1.738, "bond_order": 0.78, "charge": -1.01, "hydrogen_bonds_accepted": 1, "angle_from_the_leaving_atom": 90}, {"atoms": "Si2–N4", "group": "NH₂", "length_ang": 1.77, "bond_order": 0.7, "charge": -0.97, "hydrogen_bonds_accepted": 1, "angle_from_the_leaving_atom": 89}, {"atoms": "Si2–O6", "group": "OH", "length_ang": 1.653, "bond_order": 0.76, "charge": -0.94, "hydrogen_bonds_accepted": 0, "angle_from_the_leaving_atom": 88}], "other_changing_bonds": [{"atoms": "N4–H19", "length_ang": 1.554, "bond_order": 0.23}, {"atoms": "O10–H31", "length_ang": 1.285, "bond_order": 0.36}, {"atoms": "O14–H19", "length_ang": 1.062, "bond_order": 0.61}, {"atoms": "O14–H31", "length_ang": 1.141, "bond_order": 0.48}]}, {"point": "intermediate 3", "what": "an adduct", "molecules": "SiH₁₂N₄O²⁺ + SO₄²⁻ + 3 H₂O", "free_energy_at_25_C_kJ_per_mol": {"ωB97M-V": -121.5, "PBE0-D3(BJ)": -123.4, "r²SCAN-D4": -127.4, "LC-ωPBE-D3(BJ)": -131.1, "ωB97M-V in C-PCM": -111.1}, "energy_without_thermal_terms_by_ωB97M-V_kJ_per_mol": -207.6, "note": "It's the same molecule as intermediate 4, but for its conformer and any protons away from the centre, with a like group named as the one that leaves. So no saddle need be crossed between them.", "centre": "Si2", "centre's_charge": 1.76, "centre's_neighbours": [{"atoms": "Si2–N5", "group": "NH₃, which leaves", "length_ang": 1.94, "bond_order": 0.48, "charge": -0.77, "hydrogen_bonds_accepted": 0}, {"atoms": "Si2–N1", "group": "NH₃", "length_ang": 1.856, "bond_order": 0.54, "charge": -0.8, "hydrogen_bonds_accepted": 0, "angle_from_the_leaving_atom": 88}, {"atoms": "Si2–N3", "group": "NH₃", "length_ang": 1.958, "bond_order": 0.46, "charge": -0.76, "hydrogen_bonds_accepted": 0, "angle_from_the_leaving_atom": 177}, {"atoms": "Si2–N4", "group": "NH₂", "length_ang": 1.694, "bond_order": 0.9, "charge": -1.03, "hydrogen_bonds_accepted": 0, "angle_from_the_leaving_atom": 92}, {"atoms": "Si2–O6", "group": "OH", "length_ang": 1.645, "bond_order": 0.76, "charge": -0.91, "hydrogen_bonds_accepted": 1, "angle_from_the_leaving_atom": 93}]}, {"point": "saddle 4", "what": "Between the two ends of its descents, Si2–N5 breaks.", "unstable_mode_per_cm": "48i", "that_mode_mostly_changes": ["Si2–N5"], "free_energy_at_25_C_kJ_per_mol": {"ωB97M-V": -76.1, "PBE0-D3(BJ)": -78.3, "r²SCAN-D4": -82.3, "LC-ωPBE-D3(BJ)": -81.1, "ωB97M-V in C-PCM": -74.9}, "energy_without_thermal_terms_by_ωB97M-V_kJ_per_mol": -141.2, "centre": "Si2", "centre's_charge": 1.85, "centre's_neighbours": [{"atoms": "Si2–N5", "group": "NH₃, which leaves", "length_ang": 3.012, "bond_order": 0.07, "charge": -0.88, "hydrogen_bonds_accepted": 0}, {"atoms": "Si2–N1", "group": "NH₂", "length_ang": 1.665, "bond_order": 0.94, "charge": -1.03, "hydrogen_bonds_accepted": 0, "angle_from_the_leaving_atom": 75}, {"atoms": "Si2–N3", "group": "NH₃", "length_ang": 1.819, "bond_order": 0.57, "charge": -0.8, "hydrogen_bonds_accepted": 0, "angle_from_the_leaving_atom": 72}, {"atoms": "Si2–N4", "group": "NH₃", "length_ang": 1.806, "bond_order": 0.6, "charge": -0.82, "hydrogen_bonds_accepted": 0, "angle_from_the_leaving_atom": 71}, {"atoms": "Si2–O14", "group": "OH", "length_ang": 1.609, "bond_order": 0.85, "charge": -0.93, "hydrogen_bonds_accepted": 0, "angle_from_the_leaving_atom": 176}]}, {"point": "the products' complex", "molecules": "SiH₁₀N₃O₂⁺ + SO₄²⁻ + NH₄⁺ + 2 H₂O", "free_energy_at_25_C_kJ_per_mol": {"ωB97M-V": -180.8, "PBE0-D3(BJ)": -179.6, "r²SCAN-D4": -186.8, "LC-ωPBE-D3(BJ)": -186.8, "ωB97M-V in C-PCM": -179.0}, "energy_without_thermal_terms_by_ωB97M-V_kJ_per_mol": -266.2, "centre": "Si2", "centre's_charge": 1.78, "centre's_neighbours": [{"atoms": "Si2–N5", "group": "NH₄, which leaves", "length_ang": 3.805, "bond_order": 0, "charge": -0.61, "hydrogen_bonds_accepted": 0}, {"atoms": "Si2–N1", "group": "NH₃", "length_ang": 1.979, "bond_order": 0.43, "charge": -0.76, "hydrogen_bonds_accepted": 0}, {"atoms": "Si2–N3", "group": "NH₂", "length_ang": 1.708, "bond_order": 0.85, "charge": -1.04, "hydrogen_bonds_accepted": 0}, {"atoms": "Si2–N4", "group": "NH₃", "length_ang": 1.934, "bond_order": 0.47, "charge": -0.77, "hydrogen_bonds_accepted": 0}, {"atoms": "Si2–O6", "group": "OH", "length_ang": 1.686, "bond_order": 0.67, "charge": -0.9, "hydrogen_bonds_accepted": 1}, {"atoms": "Si2–O13", "group": "OH", "length_ang": 1.662, "bond_order": 0.71, "charge": -0.92, "hydrogen_bonds_accepted": 1}]}], "barrier": {"at_25_C_kJ_per_mol": {"ωB97M-V": 47.3, "PBE0-D3(BJ)": 45.7, "r²SCAN-D4": 45.6, "LC-ωPBE-D3(BJ)": 51.2, "ωB97M-V in C-PCM": 42.0}, "range_over_the_methods_kJ_per_mol": 9.2, "that_range_as_percent_of_ωB97M-V's_barrier": 19, "by_ωB97M-V_it_runs": "from intermediate 4, a side well that is reached more easily than that top, to saddle 4", "its_parts_by_ωB97M-V_kJ_per_mol": {"energy_in_a_vacuum": 19.1, "the_continuum": 45.9, "zero_point_energy": -15.1, "thermal_enthalpy": 1.9, "minus_T_times_entropy": -4.5}, "the_same_rise_by_the_structures'_B3LYP-D4_kJ_per_mol": 34.3}, "rates": [{"celsius": 25, "barrier_by_ωB97M-V_kJ_per_mol": 47.3, "log10_of_the_rate_per_second_with_1_mol_per_L_of_etchant_with_its_parts_together": {"ωB97M-V": 4.5, "PBE0-D3(BJ)": 4.8, "r²SCAN-D4": 4.8, "LC-ωPBE-D3(BJ)": 3.8, "ωB97M-V in C-PCM": 5.4}}, {"celsius": 80, "barrier_by_ωB97M-V_kJ_per_mol": 46.6, "log10_of_the_rate_per_second_with_1_mol_per_L_of_etchant_with_its_parts_together": {"ωB97M-V": 6.0, "PBE0-D3(BJ)": 6.2, "r²SCAN-D4": 6.2, "LC-ωPBE-D3(BJ)": 5.4, "ωB97M-V in C-PCM": 6.8}}, {"celsius": 160, "barrier_by_ωB97M-V_kJ_per_mol": 45.7, "log10_of_the_rate_per_second_with_1_mol_per_L_of_etchant_with_its_parts_together": {"ωB97M-V": 7.4, "PBE0-D3(BJ)": 7.6, "r²SCAN-D4": 7.6, "LC-ωPBE-D3(BJ)": 7.0, "ωB97M-V in C-PCM": 8.1}}], "other_minima": [{"point": "intermediate 4", "what": "an adduct", "molecules": "SiH₁₂N₄O²⁺ + SO₄²⁻ + 3 H₂O", "free_energy_at_25_C_kJ_per_mol": {"ωB97M-V": -123.3, "PBE0-D3(BJ)": -124.1, "r²SCAN-D4": -127.9, "LC-ωPBE-D3(BJ)": -132.4, "ωB97M-V in C-PCM": -116.9}, "energy_without_thermal_terms_by_ωB97M-V_kJ_per_mol": -206.1, "note": "It's the same molecule as intermediate 3, but for its conformer and any protons away from the centre, with a like group named as the one that leaves. So no saddle need be crossed between them.", "centre": "Si2", "centre's_charge": 1.76, "centre's_neighbours": [{"atoms": "Si2–N5", "group": "NH₂, which leaves", "length_ang": 1.695, "bond_order": 0.88, "charge": -1.03, "hydrogen_bonds_accepted": 0}, {"atoms": "Si2–N1", "group": "NH₃", "length_ang": 1.941, "bond_order": 0.47, "charge": -0.77, "hydrogen_bonds_accepted": 0, "angle_from_the_leaving_atom": 93}, {"atoms": "Si2–N3", "group": "NH₃", "length_ang": 1.861, "bond_order": 0.54, "charge": -0.8, "hydrogen_bonds_accepted": 0, "angle_from_the_leaving_atom": 117}, {"atoms": "Si2–N4", "group": "NH₃", "length_ang": 1.947, "bond_order": 0.47, "charge": -0.77, "hydrogen_bonds_accepted": 0, "angle_from_the_leaving_atom": 92}, {"atoms": "Si2–O14", "group": "OH", "length_ang": 1.641, "bond_order": 0.78, "charge": -0.93, "hydrogen_bonds_accepted": 0, "angle_from_the_leaving_atom": 129}]}, {"point": "intermediate 5", "what": "an adduct", "molecules": "SiH₁₀N₄SO₄ + 4 H₂O", "free_energy_at_25_C_kJ_per_mol": {"ωB97M-V": -103.0, "PBE0-D3(BJ)": -100.6, "r²SCAN-D4": -102.9, "LC-ωPBE-D3(BJ)": -109.0, "ωB97M-V in C-PCM": -105.7}, "energy_without_thermal_terms_by_ωB97M-V_kJ_per_mol": -175.7, "centre": "Si2", "centre's_charge": 1.72, "centre's_neighbours": [{"atoms": "Si2–N5", "group": "NH₂, which leaves", "length_ang": 1.726, "bond_order": 0.8, "charge": -1.01, "hydrogen_bonds_accepted": 1}, {"atoms": "Si2–N1", "group": "NH₃", "length_ang": 1.938, "bond_order": 0.47, "charge": -0.77, "hydrogen_bonds_accepted": 0, "angle_from_the_leaving_atom": 92}, {"atoms": "Si2–N3", "group": "NH₂", "length_ang": 1.702, "bond_order": 0.87, "charge": -1.03, "hydrogen_bonds_accepted": 0, "angle_from_the_leaving_atom": 131}, {"atoms": "Si2–N4", "group": "NH₃", "length_ang": 1.966, "bond_order": 0.45, "charge": -0.76, "hydrogen_bonds_accepted": 0, "angle_from_the_leaving_atom": 91}, {"atoms": "Si2–O7", "group": "O(S)", "length_ang": 1.721, "bond_order": 0.57, "charge": -0.96, "hydrogen_bonds_accepted": 0, "angle_from_the_leaving_atom": 109}], "imaginary_modes_counted_as_real_per_cm": ["28i"]}, {"point": "intermediate 6", "what": "an adduct", "molecules": "SiH₁₂N₄SO₅ + 3 H₂O", "free_energy_at_25_C_kJ_per_mol": {"ωB97M-V": -120.1, "PBE0-D3(BJ)": -117.8, "r²SCAN-D4": -122.1, "LC-ωPBE-D3(BJ)": -128.8, "ωB97M-V in C-PCM": -119.7}, "energy_without_thermal_terms_by_ωB97M-V_kJ_per_mol": -208.0, "centre": "Si2", "centre's_charge": 1.73, "centre's_neighbours": [{"atoms": "Si2–N5", "group": "NH₃, which leaves", "length_ang": 1.961, "bond_order": 0.46, "charge": -0.76, "hydrogen_bonds_accepted": 0}, {"atoms": "Si2–N1", "group": "NH₃", "length_ang": 1.968, "bond_order": 0.46, "charge": -0.75, "hydrogen_bonds_accepted": 0, "angle_from_the_leaving_atom": 87}, {"atoms": "Si2–N3", "group": "NH₃", "length_ang": 1.971, "bond_order": 0.45, "charge": -0.76, "hydrogen_bonds_accepted": 0, "angle_from_the_leaving_atom": 172}, {"atoms": "Si2–N4", "group": "NH₂", "length_ang": 1.798, "bond_order": 0.67, "charge": -0.99, "hydrogen_bonds_accepted": 1, "angle_from_the_leaving_atom": 94}, {"atoms": "Si2–O11", "group": "O(S)", "length_ang": 1.816, "bond_order": 0.49, "charge": -0.96, "hydrogen_bonds_accepted": 0, "angle_from_the_leaving_atom": 84}, {"atoms": "Si2–O14", "group": "OH", "length_ang": 1.717, "bond_order": 0.63, "charge": -0.95, "hydrogen_bonds_accepted": 0, "angle_from_the_leaving_atom": 92}]}], "ways_into_side_wells": [{"from": "the reactants' complex", "to": "intermediate 5", "point": "saddle 5", "what": "Between the two ends of its descents, Si2–O11 forms.", "unstable_mode_per_cm": "104i", "that_mode_mostly_changes": ["Si2–O11"], "free_energy_at_25_C_kJ_per_mol": {"ωB97M-V": -32.0, "PBE0-D3(BJ)": -27.4, "r²SCAN-D4": -29.3, "LC-ωPBE-D3(BJ)": -34.4, "ωB97M-V in C-PCM": -34.2}, "energy_without_thermal_terms_by_ωB97M-V_kJ_per_mol": -99.0, "centre": "Si2", "centre's_charge": 1.75, "centre's_neighbours": [{"atoms": "Si2–N5", "group": "NH₂, which leaves", "length_ang": 1.727, "bond_order": 0.8, "charge": -1.06, "hydrogen_bonds_accepted": 0}, {"atoms": "Si2–N1", "group": "NH₃", "length_ang": 1.842, "bond_order": 0.58, "charge": -0.78, "hydrogen_bonds_accepted": 0, "angle_from_the_leaving_atom": 95}, {"atoms": "Si2–N3", "group": "NH₂", "length_ang": 1.679, "bond_order": 0.94, "charge": -1.02, "hydrogen_bonds_accepted": 0, "angle_from_the_leaving_atom": 101}, {"atoms": "Si2–N4", "group": "NH₃", "length_ang": 1.85, "bond_order": 0.55, "charge": -0.79, "hydrogen_bonds_accepted": 0, "angle_from_the_leaving_atom": 103}, {"atoms": "Si2–O11", "group": "O(S)", "length_ang": 2.172, "bond_order": 0.27, "charge": -1.0, "hydrogen_bonds_accepted": 1, "angle_from_the_leaving_atom": 172}], "other_imaginary_modes_counted_as_real_per_cm": ["24i"]}, {"from": "intermediate 3", "to": "intermediate 6", "point": "saddle 6", "what": "Between the two ends of its descents, Si2–O7 forms.", "unstable_mode_per_cm": "132i", "that_mode_mostly_changes": ["Si2–O7"], "free_energy_at_25_C_kJ_per_mol": {"ωB97M-V": -84.0, "PBE0-D3(BJ)": -79.4, "r²SCAN-D4": -85.2, "LC-ωPBE-D3(BJ)": -89.7, "ωB97M-V in C-PCM": -78.1}, "energy_without_thermal_terms_by_ωB97M-V_kJ_per_mol": -164.9, "centre": "Si2", "centre's_charge": 1.76, "centre's_neighbours": [{"atoms": "Si2–N5", "group": "NH₃, which leaves", "length_ang": 1.919, "bond_order": 0.5, "charge": -0.77, "hydrogen_bonds_accepted": 0}, {"atoms": "Si2–N1", "group": "NH₃", "length_ang": 1.95, "bond_order": 0.46, "charge": -0.76, "hydrogen_bonds_accepted": 0, "angle_from_the_leaving_atom": 161}, {"atoms": "Si2–N3", "group": "NH₃", "length_ang": 1.911, "bond_order": 0.52, "charge": -0.76, "hydrogen_bonds_accepted": 0, "angle_from_the_leaving_atom": 87}, {"atoms": "Si2–N4", "group": "NH₂", "length_ang": 1.719, "bond_order": 0.8, "charge": -1.07, "hydrogen_bonds_accepted": 0, "angle_from_the_leaving_atom": 98}, {"atoms": "Si2–O6", "group": "OH", "length_ang": 1.658, "bond_order": 0.76, "charge": -0.93, "hydrogen_bonds_accepted": 0, "angle_from_the_leaving_atom": 92}, {"atoms": "Si2–O7", "group": "O(S)", "length_ang": 2.675, "bond_order": 0.1, "charge": -1.05, "hydrogen_bonds_accepted": 0, "angle_from_the_leaving_atom": 84}]}], "net_reaction": {"about": "That bond's reaction with the neutral reagent, between separate molecules in the continuum with no explicit water, each at 1 mol/L but for water, which is pure. Against eight measured equilibria, ωB97M-V's net reactions are 28 kJ/mol (109%) too favourable for the four in which HF replaces a borate's OH, and 6 (47%) off on average for the rest.", "smiles": "N[Si](N)(N)N + O >> N + N[Si](N)(N)O", "free_energy_at_25_C_kJ_per_mol": {"ωB97M-V": -51.2, "PBE0-D3(BJ)": -48.8, "r²SCAN-D4": -53.6, "LC-ωPBE-D3(BJ)": -48.7, "CCSD(T)": -50.5, "ωB97M-V in C-PCM": -54.9}, "energy_without_thermal_terms_by_ωB97M-V_kJ_per_mol": -41.9}, "other_saddles_or_held_points": {"about": "These are the structures' own B3LYP-D4 energies, with no thermal terms, above the reactants' complex. None is on the paths above.", "list": [{"between": ["the products' complex", "an adduct"], "is_a_saddle": true, "energy_kJ_per_mol": -66.3, "changing_bonds_ang": ["Si–N 3.01"]}, {"between": ["an adduct", "an adduct"], "is_a_saddle": true, "energy_kJ_per_mol": -41.0, "changing_bonds_ang": ["O–H 1.20", "O–H 1.22"]}, {"between": ["an adduct", "an adduct"], "is_a_saddle": true, "energy_kJ_per_mol": -39.8, "changing_bonds_ang": ["O–H 1.17", "O–H 1.25"]}, {"between": ["an adduct", "an adduct"], "is_a_saddle": true, "energy_kJ_per_mol": -39.6, "changing_bonds_ang": ["N–H 1.42", "O–H 1.12", "O–H 1.12", "O–H 1.32"]}, {"between": ["intermediate 3", "an adduct"], "is_a_saddle": true, "energy_kJ_per_mol": -22.7, "changing_bonds_ang": ["Si–O 2.79"]}, {"between": ["intermediate 4", "an adduct"], "is_a_saddle": true, "energy_kJ_per_mol": -18.4, "changing_bonds_ang": ["Si–O 2.83"]}, {"between": ["the reactants' complex", "an adduct"], "is_a_saddle": true, "energy_kJ_per_mol": 26.9, "changing_bonds_ang": ["Si–O 2.47"]}, {"between": ["an adduct", "an adduct"], "is_a_saddle": true, "energy_kJ_per_mol": 30.8, "changing_bonds_ang": ["Si–O 2.66"]}, {"between": ["intermediate 6", "an adduct"], "is_a_saddle": true, "energy_kJ_per_mol": 31.1, "changing_bonds_ang": ["N–H 1.30", "O–H 1.22", "O–H 1.43", "O–H 1.07"]}, {"between": ["intermediate 5", "an adduct"], "is_a_saddle": true, "energy_kJ_per_mol": 34.7, "changing_bonds_ang": ["Si–O 2.29"]}]}, "starts_in_the_search": 8494, "series": ["Si–NH₂, with NH₂ or OH on the centre, in which what changes is the number of OH groups on the centre", "Si–NH₂, with NH₂ or F on the centre, in which what changes is the number of F groups on the centre", "Si–NH₂, with NH₂ or NHSiH₃ on the centre, in which what changes is the number of NHSiH₃ groups on the centre", "Si(NH₂)₃ bound to N, in which what changes is the group that leaves", "Si(NH₂)₃–NH₂ with each etchant"], "structures_ang": {"the separate cluster": ["N -1.198 -1.166 0.421", "Si 0.000 -0.001 -0.001", "N 0.064 1.573 0.702", "N -0.334 0.322 -1.661", "N 1.466 -0.730 0.536", "H -1.166 -1.616 1.333", "H -2.162 -1.032 0.125", "H -0.646 2.262 0.464", "H 0.356 1.682 1.670", "H -0.529 -0.448 -2.296", "H 0.169 1.063 -2.143", "H 2.333 -0.197 0.517", "H 1.647 -1.711 0.332"], "the reactants' complex": ["N -0.277 1.373 -2.199", "Si -1.199 0.826 -0.923", "N -0.975 -0.977 -0.924", "N -2.782 1.359 -0.925", "N -0.578 1.187 0.740", "O 3.121 1.891 -0.438", "O 1.643 -1.721 -0.561", "S 2.118 -1.449 0.838", "O 1.878 0.006 1.128", "O 1.314 -2.263 1.786", "O 3.549 -1.754 0.955", "O -2.329 0.055 2.594", "O -1.380 -2.271 1.574", "O 2.451 0.099 -2.523", "H 0.623 0.945 -2.447", "H -0.370 2.323 -2.552", "H -1.386 -1.459 -0.091", "H -1.392 -1.409 -1.758", "H -3.328 1.437 -1.781", "H -3.361 1.385 -0.088", "H -1.228 0.842 1.499", "H -0.461 2.198 0.888", "H 2.690 1.241 0.169", "H 2.518 2.649 -0.456", "H 0.045 -1.268 -0.900", "H 0.364 0.743 0.925", "H -2.085 0.178 3.524", "H -2.047 -0.865 2.366", "H -0.396 -2.333 1.699", "H -1.729 -3.166 1.702", "H 2.782 0.810 -1.932", "H 2.205 -0.611 -1.889"], "saddle 1": ["N -1.541 -0.480 -1.486", "Si -0.056 -1.076 -0.984", "N 0.378 -0.823 0.763", "N 0.508 -2.591 -1.434", "N 1.107 0.154 -1.672", "O 2.664 2.398 1.158", "O -2.042 2.329 -0.560", "S -0.966 2.541 0.432", "O -1.031 1.459 1.474", "O 0.363 2.412 -0.265", "O -1.066 3.860 1.072", "O 3.110 -0.170 0.415", "O -3.045 -0.403 1.665", "O -1.771 -2.659 0.682", "H -2.359 -1.080 -1.409", "H -1.791 0.502 -1.311", "H 1.409 -0.697 0.871", "H -0.097 0.036 1.143", "H 0.750 -2.790 -2.404", "H 0.192 -3.427 -0.947", "H 0.847 1.106 -1.300", "H 2.078 -0.017 -1.363", "H 1.809 2.479 0.660", "H 3.238 3.087 0.793", "H 1.097 0.199 -2.698", "H 0.083 -1.618 1.341", "H 3.895 -0.575 0.812", "H 3.096 0.773 0.722", "H -3.785 -0.137 1.098", "H -2.377 0.318 1.560", "H -2.322 -1.913 1.026", "H -2.375 -3.196 0.148"], "intermediate 1": ["N -0.874 -0.724 0.282", "Si -1.255 0.452 -1.118", "N -0.654 -0.070 -2.622", "N -2.169 1.803 -0.640", "N -2.917 -0.568 -1.439", "O 0.309 1.343 -0.796", "O 0.616 0.218 2.521", "S 1.943 -0.454 2.754", "O 2.323 -0.323 4.171", "O 1.813 -1.890 2.379", "O 2.962 0.201 1.883", "O 1.354 -2.499 -0.217", "O 2.456 -0.015 -0.762", "O 0.499 2.634 1.427", "H -0.251 -1.491 -0.040", "H -1.696 -1.175 0.698", "H 0.217 0.277 -3.012", "H -1.166 -0.649 -3.281", "H -2.747 -1.556 -1.661", "H -1.751 2.702 -0.418", "H -3.439 -0.183 -2.235", "H -3.563 -0.558 -0.642", "H -3.183 1.849 -0.663", "H 1.190 0.796 -0.836", "H 0.617 1.795 1.955", "H 2.158 -0.951 -0.801", "H 1.556 -3.418 -0.446", "H 1.582 -2.390 0.744", "H -0.357 -0.284 1.078", "H 2.712 0.097 0.193", "H 1.339 3.112 1.504", "H 0.378 1.922 0.041"], "saddle 2": ["N -0.912 -0.731 0.289", "Si -1.230 0.472 -1.123", "N -0.682 -0.104 -2.633", "N -2.162 1.822 -0.655", "N -2.941 -0.537 -1.434", "O 0.317 1.277 -0.821", "O 0.613 0.210 2.531", "S 1.940 -0.460 2.743", "O 2.362 -0.315 4.145", "O 1.810 -1.897 2.376", "O 2.943 0.192 1.839", "O 1.437 -2.470 -0.245", "O 2.366 -0.005 -0.688", "O 0.493 2.667 1.459", "H -0.312 -1.509 -0.034", "H -1.748 -1.160 0.698", "H 0.195 0.212 -3.035", "H -1.228 -0.656 -3.286", "H -2.793 -1.530 -1.643", "H -1.741 2.720 -0.439", "H -3.454 -0.149 -2.233", "H -3.587 -0.502 -0.637", "H -3.175 1.872 -0.684", "H 1.376 0.615 -0.791", "H 0.606 1.817 1.960", "H 2.096 -0.965 -0.729", "H 1.817 -3.312 -0.537", "H 1.626 -2.393 0.727", "H -0.387 -0.302 1.083", "H 2.648 0.114 0.282", "H 1.341 3.129 1.543", "H 0.367 1.877 -0.026"], "intermediate 2": ["N -1.304 -0.350 -1.390", "Si 0.111 -0.700 -0.060", "N 0.850 -1.833 -1.159", "N 0.522 0.999 -0.068", "N 1.534 -1.023 1.243", "O -0.982 -1.201 1.083", "O -5.371 1.252 0.776", "S -3.940 1.012 0.758", "O -3.594 -0.407 0.932", "O -3.401 1.778 2.037", "O -3.243 1.590 -0.396", "O 4.013 -0.027 0.031", "O 2.869 -0.340 -2.461", "O -0.852 2.114 2.080", "H -1.963 0.393 -1.099", "H -1.875 -1.182 -1.571", "H 0.285 -2.241 -1.902", "H 1.456 -2.558 -0.778", "H -0.361 1.733 1.292", "H 1.480 1.257 0.169", "H 2.476 -0.768 0.889", "H 1.378 -0.477 2.096", "H 0.231 1.567 -0.863", "H -1.931 -0.960 0.987", "H 1.573 -2.003 1.540", "H 3.335 -0.926 -3.076", "H 3.718 -0.138 -0.906", "H 4.819 -0.559 0.106", "H -0.921 -0.063 -2.297", "H 2.129 -0.892 -2.086", "H -2.379 1.888 2.022", "H -0.661 3.065 2.068"], "saddle 3": ["N -1.338 -0.355 -1.393", "Si 0.054 -0.726 -0.055", "N 0.832 -1.813 -1.165", "N 0.469 0.995 -0.030", "N 1.459 -1.056 1.266", "O -1.051 -1.219 1.072", "O -5.265 1.308 0.947", "S -3.842 0.976 0.850", "O -3.633 -0.495 0.856", "O -3.137 1.556 2.075", "O -3.206 1.564 -0.352", "O 3.944 -0.004 0.128", "O 2.856 -0.247 -2.395", "O -0.805 2.201 1.911", "H -2.007 0.378 -1.086", "H -1.900 -1.188 -1.597", "H 0.294 -2.207 -1.936", "H 1.455 -2.532 -0.799", "H -0.298 1.715 1.114", "H 1.445 1.212 0.181", "H 2.405 -0.786 0.935", "H 1.282 -0.529 2.127", "H 0.221 1.534 -0.861", "H -2.011 -1.005 0.956", "H 1.501 -2.041 1.544", "H 3.340 -0.805 -3.024", "H 3.674 -0.088 -0.818", "H 4.757 -0.525 0.207", "H -0.949 -0.045 -2.290", "H 2.119 -0.820 -2.054", "H -1.902 1.890 1.949", "H -0.765 3.157 1.737"], "intermediate 3": ["N -1.338 -0.348 0.612", "Si 0.357 -0.865 1.164", "N -0.026 -0.102 2.926", "N 0.543 -2.404 1.846", "N 0.670 -1.558 -0.621", "O 1.468 0.334 0.977", "O -1.553 2.230 -3.377", "S -0.656 1.676 -2.352", "O -0.511 0.196 -2.533", "O 0.692 2.300 -2.437", "O -1.225 1.925 -0.985", "O -2.417 -1.616 -1.776", "O 0.352 2.965 1.039", "O 2.661 0.816 -1.343", "H -1.786 -1.003 -0.060", "H -1.302 0.564 0.084", "H -0.779 -0.573 3.442", "H -0.278 0.891 2.872", "H 0.785 -3.235 1.313", "H 0.483 -2.599 2.842", "H 1.660 -1.783 -0.768", "H 0.148 -2.420 -0.814", "H 1.954 0.467 0.114", "H 0.875 2.150 1.168", "H 0.397 -0.886 -1.368", "H 0.807 -0.145 3.524", "H -2.014 -0.218 1.373", "H -1.838 -0.930 -2.188", "H -3.323 -1.320 -1.948", "H -0.225 2.717 0.281", "H 1.978 1.392 -1.780", "H 3.438 1.383 -1.227"], "saddle 4": ["N -2.982 -0.810 1.108", "Si -1.607 -0.469 0.233", "N -0.994 1.242 0.309", "N -0.158 -1.451 0.678", "N -0.853 0.109 3.091", "O 2.152 2.674 0.365", "O -0.231 -0.011 -3.172", "S 1.045 0.655 -2.772", "O 1.712 1.235 -3.942", "O 0.721 1.728 -1.775", "O 1.925 -0.359 -2.112", "O 0.852 -2.821 -1.564", "O 2.255 -0.118 0.620", "O -1.914 -0.727 -1.326", "H -1.042 -0.758 3.602", "H -3.859 -1.022 0.638", "H -0.522 1.445 1.198", "H -0.320 1.451 -0.483", "H 0.094 -2.112 -0.101", "H 0.724 -0.880 0.820", "H 2.266 0.856 0.745", "H -1.767 1.915 0.222", "H -3.064 -0.736 2.117", "H 3.018 3.053 0.149", "H -0.300 -2.003 1.531", "H 2.245 -0.212 -0.362", "H 0.117 0.353 3.309", "H 0.188 -3.049 -2.232", "H 1.751 2.431 -0.502", "H -1.432 0.826 3.536", "H -1.264 -0.462 -2.053", "H 1.244 -1.969 -1.875"], "the products' complex": ["N 0.469 3.052 -0.397", "Si 0.708 1.139 -0.840", "N 1.045 1.559 -2.460", "N 0.956 -0.740 -1.227", "N 1.046 -0.549 2.554", "O 1.932 0.993 0.310", "O -2.035 -1.483 -0.292", "S -1.644 -2.398 0.836", "O -0.147 -2.436 0.901", "O -2.172 -1.835 2.105", "O -2.178 -3.746 0.590", "O -1.511 0.842 2.512", "O -0.831 0.915 -0.252", "O -1.297 -1.777 -2.893", "H 0.240 3.185 0.593", "H -0.310 3.459 -0.924", "H 1.051 2.510 -2.819", "H 1.246 0.881 -3.189", "H 0.355 -1.069 -2.000", "H 1.925 -0.947 -1.485", "H 0.651 -1.383 2.058", "H 0.246 0.035 2.862", "H 0.719 -1.352 -0.426", "H 2.306 1.799 0.692", "H 1.586 -0.001 1.857", "H -1.644 -1.788 -1.968", "H -1.859 -0.076 2.415", "H -1.281 1.086 1.591", "H 1.290 3.635 -0.591", "H -1.264 0.023 -0.311", "H -1.230 -2.709 -3.148", "H 1.632 -0.822 3.347"], "intermediate 4": ["N 1.774 1.675 1.309", "Si 1.123 -0.120 0.960", "N -0.603 0.535 1.192", "N 0.333 -1.845 0.522", "N 1.889 -0.746 2.336", "O 1.267 -1.504 -2.679", "O -1.806 -1.134 -1.292", "S -1.895 0.096 -2.141", "O -3.255 0.242 -2.686", "O -0.897 -0.007 -3.239", "O -1.566 1.282 -1.281", "O 0.530 3.050 -0.971", "O -2.850 -1.367 1.224", "O 1.727 0.053 -0.556", "H 2.492 -0.200 2.944", "H 1.390 2.322 0.593", "H -1.304 -0.166 1.495", "H -0.664 1.308 1.864", "H 1.038 -2.511 0.190", "H -0.146 -2.297 1.309", "H -3.687 -0.895 1.341", "H -0.981 0.897 0.277", "H 2.794 1.718 1.220", "H 0.438 -1.017 -2.933", "H -0.370 -1.740 -0.235", "H -2.644 -1.292 0.261", "H 1.860 -1.725 2.607", "H -0.209 2.440 -1.200", "H 0.986 -2.415 -2.507", "H 1.545 2.057 2.233", "H 1.577 -0.612 -1.278", "H 0.115 3.920 -0.880"], "intermediate 5": ["N 0.292 -1.180 1.652", "Si -1.087 0.050 1.068", "N -1.227 0.691 2.638", "N -2.384 1.371 0.405", "N -1.958 -1.223 0.293", "O -0.576 -1.608 -2.253", "O 0.034 0.722 -0.051", "S 1.072 1.897 0.104", "O 2.108 1.405 1.019", "O 1.574 2.089 -1.255", "O 0.344 3.044 0.628", "O 1.517 -2.499 -0.642", "O 3.573 -0.680 -0.136", "O 0.075 0.901 -3.282", "H -2.938 -1.092 0.050", "H -0.028 -1.841 2.367", "H -1.852 1.449 2.895", "H 0.636 1.339 -2.605", "H -2.035 2.324 0.557", "H -2.536 1.282 -0.604", "H 4.053 -0.306 -0.890", "H -0.710 0.341 3.439", "H 1.087 -0.672 2.054", "H -1.107 -1.418 -1.445", "H -3.306 1.315 0.851", "H 3.117 0.086 0.279", "H -1.812 -2.184 0.598", "H 2.245 -1.839 -0.599", "H -0.353 -0.724 -2.626", "H 0.681 -1.738 0.865", "H 0.630 0.853 -4.075", "H 0.868 -2.157 -1.300"], "intermediate 6": ["N -0.557 -2.470 0.989", "Si 0.323 -0.710 0.934", "N -1.207 -0.052 1.988", "N 1.041 0.933 0.798", "N 1.663 -1.530 -0.240", "O -1.086 3.180 -0.616", "O -2.676 -1.585 -0.840", "S -2.019 -0.305 -1.125", "O -2.651 0.802 -0.382", "O -1.906 -0.016 -2.555", "O -0.561 -0.411 -0.624", "O 0.128 2.025 -2.908", "O 2.367 1.096 -1.546", "O 1.161 -1.225 2.341", "H 1.277 -2.182 -0.930", "H 0.031 -3.234 0.643", "H -1.763 -0.764 2.472", "H -0.853 0.572 2.718", "H 0.366 1.662 0.556", "H 1.550 1.259 1.620", "H 2.370 -2.040 0.297", "H -1.866 0.497 1.417", "H -1.418 -2.484 0.422", "H -0.608 2.906 -1.430", "H 1.954 1.124 -0.616", "H 3.151 1.663 -1.507", "H 2.157 -0.810 -0.783", "H -0.506 1.280 -2.884", "H -1.691 2.427 -0.457", "H -0.810 -2.736 1.945", "H 1.687 -0.551 2.793", "H 0.951 1.677 -2.490"], "saddle 5": ["N 0.596 -2.064 -0.294", "Si 0.517 -0.892 1.124", "N -0.801 -0.581 2.117", "N 1.616 0.538 0.709", "N 1.501 -1.845 2.176", "O 0.186 2.974 1.026", "O -2.993 -0.277 -0.779", "S -1.969 0.772 -0.599", "O -2.249 1.574 0.614", "O -1.880 1.633 -1.797", "O -0.615 0.114 -0.432", "O 0.325 3.306 -1.770", "O -2.034 -2.822 -0.893", "O 1.456 0.050 -2.227", "H 1.653 -1.533 3.134", "H 0.956 -1.619 -1.155", "H -0.838 -0.974 3.054", "H 1.599 0.250 -3.164", "H 1.899 0.551 -0.284", "H 1.128 1.453 0.877", "H -2.449 -1.925 -0.843", "H -1.522 0.110 1.926", "H -0.369 -2.413 -0.530", "H 0.316 3.248 0.089", "H 2.471 0.527 1.274", "H -2.438 -3.328 -0.173", "H 2.334 -2.319 1.830", "H -0.463 2.719 -1.854", "H -0.718 2.589 1.023", "H 1.179 -2.884 -0.097", "H 0.539 0.318 -2.027", "H 1.067 2.752 -2.057"], "saddle 6": ["N -2.313 1.426 0.474", "Si -1.384 -0.276 0.684", "N 0.010 0.800 1.426", "N -2.109 -0.826 2.143", "N -0.082 -1.672 0.490", "O -2.229 -0.814 -0.636", "O 0.014 0.892 -1.274", "S 1.194 0.435 -2.057", "O 2.124 1.565 -2.277", "O 0.746 -0.127 -3.358", "O 1.886 -0.645 -1.277", "O 2.813 0.029 1.210", "O -1.094 -2.048 -2.765", "O 2.849 2.706 0.194", "H -2.301 2.056 1.284", "H -1.928 1.949 -0.322", "H 0.903 0.318 1.624", "H -0.287 1.230 2.309", "H -2.697 -1.656 2.095", "H -2.517 -0.157 2.793", "H -0.524 -2.545 0.183", "H 0.398 -1.887 1.369", "H -1.786 -1.299 -1.377", "H -0.606 -2.855 -2.545", "H 0.656 -1.439 -0.209", "H 0.269 1.555 0.781", "H -3.297 1.245 0.252", "H 3.520 -0.543 1.542", "H 2.617 -0.280 0.292", "H -0.402 -1.399 -3.053", "H 2.600 2.383 -0.700", "H 2.954 1.879 0.704"]}, "run_times": ["search by a learned potential (OrbMol-v2) plus a model of solvation (32 atoms): 1,501 s on 32 vCPUs (AMD EPYC).", "convergence of saddles, with the descents to their ends, by B3LYP-D4 in C-PCM water, in PySCF, 17 runs (32 atoms): 245 to 1,729 s each on 16 vCPUs (AMD EPYC, Intel Xeon).", "relaxation of the lowest candidates by B3LYP-D4 in C-PCM water, in PySCF, 10 runs (32 atoms): 78 to 605 s each on 16 vCPUs (AMD EPYC, Intel Xeon).", "vibrations by B3LYP-D4 in C-PCM water, in PySCF, 14 runs (32 atoms): 727 to 1,272 s each on 32 vCPUs (AMD EPYC, Intel Xeon).", "def2-TZVPD single points in PySCF, in four functionals in SMD water, and in ωB97M-V also in C-PCM and a vacuum, 19 runs (32 atoms): 705 to 1,217 s each on 8 vCPUs (AMD EPYC, Intel Xeon).", "search by a learned potential (OrbMol-v2) plus a model of solvation, 5 runs (12 to 19 atoms): 99 to 861 s each on 16 vCPUs (AMD EPYC, Intel Xeon).", "relaxation of the lowest candidates by B3LYP-D4 in C-PCM water, in PySCF, 4 runs (3 to 13 atoms): 17 to 146 s each on 4 vCPUs (AMD EPYC, Intel Xeon).", "vibrations by B3LYP-D4 in C-PCM water, in PySCF, 4 runs (3 to 13 atoms): 7 to 191 s each on 4 vCPUs (AMD EPYC).", "relaxation of the lowest candidates by B3LYP-D4 in C-PCM water, in PySCF, 5 runs (19 atoms): 45 to 257 s each on 8 vCPUs (AMD EPYC, Intel Xeon).", "vibrations by B3LYP-D4 in C-PCM water, in PySCF, 2 runs (19 atoms): 285 to 289 s each on 16 vCPUs (AMD EPYC).", "def2-TZVPD single points in PySCF, in four functionals in SMD water, and in ωB97M-V also in C-PCM and a vacuum, 6 runs (3 to 19 atoms): 14 to 409 s each on 4 vCPUs (AMD EPYC, Intel Xeon).", "search by a learned potential (OrbMol-v2) plus a model of solvation, 2 runs (3 to 4 atoms): 10 to 14 s each on 4 vCPUs (AMD EPYC)."]}